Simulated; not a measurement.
{"material": "amorphous Hf₇₃Lu₂₇ oxide", "family": "amorphous high-κ oxides", "design": {"base": "Hf", "second": "Lu", "second_percent": 27, "third": null, "third_percent": 0, "fourth": null, "fourth_percent": 0, "nitrogen": 0}, "nominal_atomic_percent": {"Hf": 25.48, "Lu": 9.42, "O": 65.1}, "method": "One cell of this glass, which learned potentials quenched from the melt and DFT then relaxed. One cell's values scatter about the glass's. Springs kept the hot anions from pairing. So fast a quench leaves more disorder than a real glass has, and the composition may really crystallise or unmix. VASP then calculated the cells in r²SCAN+rVV10 at one k-point, without spin. A cell counts as relaxed if no force is over 0.15 eV/Å. A learned potential proposes how the ions follow a strain or a field, and directions in which it slides are pinned. That can leave one cell's modulus a fifth too high. The moduli are Voigt's averages, an upper bound. Neighbours are counted within 1.32 times the cation's usual distance to its three nearest anions, and their means are over the cations. The mean bond length averages each kind of bond's median. The formation energy is from the elements' crystals and molecules, whose runs had their own cutoff and k-meshes, with no correction. The electrons' responses are plain r²SCAN's. The spectrum is of independent electrons on a finer mesh, with the empty bands raised by HSE06's shift. Tauc's line is fitted where α is 30,000 to 200,000 per cm, and no gap is given where it ends well below the cells' lowest transitions. The index is at 633 nm, from ε∞ in a finite field, with that spectrum's dispersion.", "check_against_measurements": {"summary": "Against measurements on dense films and bulk glasses of oxides and oxynitrides, this method's mean error, and its root-mean-square error in a change, were: density 1% low and 5% (45 cases); Young's modulus 18% low and 21% (29 cases); index 1% high and 3% (34 cases); dielectric constant κ 3% low and 37% (76 cases); Tauc gap 13% low and 23% (31 cases, and 1 with no value). Over amorphous materials of all sorts, they were 1% high and 2% for 50 bond lengths, and 1% high and 13% for 53 coordination numbers. No formation energy or thermal conductivity was compared.", "properties": {"density": {"bar": "met", "least_change_taken_as_resolved": "12%"}, "Young's modulus": {"bar": "missed, with an error in a change of 21% (23% among films), against a bar of 11% and 64% for predicting no change", "least_change_taken_as_resolved": "26%"}, "refractive index": {"bar": "missed, with an error in a change of 4.1% among films, against a bar of 3.5% and 19% for predicting no change", "least_change_taken_as_resolved": "7%"}, "dielectric constant κ": {"bar": "missed, with an error in a change of 37% (45% among films), against a bar of 15% and 90% for predicting no change", "least_change_taken_as_resolved": "57%"}, "Tauc gap": {"bar": "missed, with an error in a change of 23%, against a bar of 9% and 39% for predicting no change", "least_change_taken_as_resolved": "26%"}, "mean bond length": {"bar": "missed, with an error in a change of 2.7% among films, against a bar of 2% and 22% for predicting no change", "least_change_taken_as_resolved": "4%"}, "mean coordination number": {"bar": "missed, with an error in a change of 13% (15% among films), against a bar of 10% and 69% for predicting no change", "least_change_taken_as_resolved": "17%"}}}, "atoms_in_the_cell": {"Hf": 26, "Lu": 10, "O": 67}, "density_g_per_cm3": 9.326, "youngs_modulus_gpa": 139.125, "mean_coordination": 6.139, "mean_bond_length_angstrom": 2.139, "formation_energy_ev_per_atom": -3.751, "static_dielectric_constant": 16.74, "refractive_index": 2.052, "tauc_gap_ev": 5.433, "bulk_modulus_gpa": 125.399, "shear_modulus_gpa": 52.895, "electronic_dielectric_constant": 4.089, "hse06_gap_between_levels_at_gamma_ev": 5.203, "failures": [], "structure_from_the_learned_potential": {"cubic_cell_side_angstrom": 11.024, "positions_angstrom": {"Hf": [[0.76, 2.355, 4.669], [8.83, 8.737, 2.341], [4.03, 2.719, 4.225], [7.387, 10.571, 10.255], [10.431, 10.19, 10.295], [7.62, 5.147, 1.766], [9.546, 0.078, 7.24], [5.862, 0.6, 7.044], [9.531, 4.947, 4.351], [1.533, 9.057, 7.957], [1.672, 5.142, 6.318], [3.761, 4.573, 0.956], [5.29, 5.993, 6.114], [2.082, 1.126, 7.527], [7.308, 6.001, 8.966], [5.743, 2.197, 0.805], [8.8, 2.626, 10.255], [4.727, 10.165, 1.722], [2.706, 7.125, 3.215], [7.059, 3.073, 5.235], [2.732, 0.14, 10.52], [7.109, 0.009, 3.982], [3.362, 10.367, 4.877], [1.309, 3.709, 9.518], [0.189, 8.083, 5.147], [5.961, 7.808, 3.705]], "Lu": [[4.832, 8.787, 8.305], [9.861, 3.423, 7.448], [9.504, 1.733, 2.333], [5.721, 7.259, 0.475], [0.328, 4.704, 1.473], [2.245, 7.533, 10.793], [8.086, 8.005, 6.16], [4.572, 3.485, 8.197], [1.107, 10.045, 2.499], [10.61, 6.641, 8.891]], "O": [[6.396, 9.49, 0.599], [1.65, 8.034, 1.762], [6.119, 0.71, 2.22], [2.361, 3.741, 4.726], [10.997, 4.074, 5.649], [8.208, 1.73, 4.189], [0.32, 10.837, 8.462], [7.642, 8.979, 4.191], [1.89, 10.274, 6.364], [3.541, 5.351, 6.96], [4.267, 6.999, 4.613], [6.114, 7.59, 9.479], [3.87, 6.214, 10.871], [6.9, 6.482, 4.905], [8.818, 1.64, 8.213], [5.988, 7.722, 6.873], [4.344, 2.956, 2.287], [2.938, 10.477, 8.67], [10.016, 3.187, 0.769], [7.259, 7.344, 2.195], [0.849, 7.342, 7.034], [10.019, 9.289, 6.286], [5.589, 5.332, 1.747], [2.174, 1.773, 9.495], [4.491, 8.008, 2.208], [7.529, 5.975, 10.949], [6.898, 1.48, 10.296], [4.738, 3.44, 10.454], [8.714, 6.998, 8.007], [7.657, 10.896, 6.159], [10.717, 2.737, 9.373], [2.414, 5.423, 2.241], [2.151, 3.28, 7.576], [0.414, 4.964, 7.998], [0.669, 5.717, 10.527], [4.659, 10.098, 6.387], [8.613, 4.338, 9.11], [10.678, 3.468, 3.304], [5.262, 4.074, 5.036], [5.288, 9.807, 3.808], [4.073, 1.522, 7.465], [1.353, 6.386, 4.637], [9.661, 6.81, 5.145], [8.472, 4.199, 6.028], [7.504, 3.237, 0.974], [9.198, 0.645, 11.023], [9.562, 5.772, 2.391], [0.986, 10.763, 0.438], [8.855, 10.009, 8.904], [2.045, 8.896, 4.267], [3.109, 10.816, 2.804], [10.525, 8.791, 3.35], [0.469, 8.469, 9.644], [3.538, 9.354, 0.119], [2.659, 1.292, 5.053], [5.567, 1.371, 4.874], [9.38, 8.955, 0.451], [6.398, 2.545, 7.13], [2.016, 3.646, 0.386], [5.989, 5.062, 7.824], [6.097, 10.508, 8.718], [4.36, 0.741, 0.382], [7.781, 4.22, 3.59], [0.017, 1.504, 6.411], [8.57, 10.701, 2.556], [2.938, 7.891, 8.684], [0.236, 0.916, 3.319]]}}, "structure_relaxed_by_dft": {"cubic_cell_side_angstrom": 10.994, "positions_angstrom": {"Hf": [[0.764, 2.359, 4.65], [8.762, 8.732, 2.296], [4.024, 2.708, 4.236], [7.422, 10.48, 10.271], [10.422, 10.193, 10.229], [7.587, 5.137, 1.776], [9.514, 0.091, 7.195], [5.864, 0.596, 7.062], [9.497, 4.958, 4.348], [1.491, 9.012, 7.901], [1.652, 5.149, 6.289], [3.762, 4.527, 0.974], [5.258, 5.986, 6.106], [2.075, 1.109, 7.49], [7.284, 6.003, 8.937], [5.752, 2.167, 0.809], [8.777, 2.629, 10.221], [4.723, 10.136, 1.73], [2.699, 7.112, 3.189], [7.041, 3.079, 5.234], [2.76, 0.114, 10.473], [7.088, 0.004, 3.982], [3.359, 10.335, 4.864], [1.306, 3.655, 9.502], [0.175, 8.059, 5.087], [5.936, 7.763, 3.7]], "Lu": [[4.788, 8.806, 8.301], [9.844, 3.405, 7.414], [9.445, 1.771, 2.32], [5.679, 7.239, 0.47], [0.347, 4.72, 1.487], [2.228, 7.477, 10.733], [8.046, 8.06, 6.167], [4.538, 3.484, 8.179], [1.105, 10.045, 2.477], [10.553, 6.589, 8.86]], "O": [[6.404, 9.449, 0.683], [1.644, 8.018, 1.733], [6.099, 0.716, 2.252], [2.358, 3.741, 4.701], [10.966, 4.077, 5.626], [8.216, 1.698, 4.267], [0.33, 10.826, 8.418], [7.621, 8.949, 4.136], [1.889, 10.232, 6.328], [3.517, 5.311, 6.951], [4.228, 6.971, 4.609], [6.141, 7.63, 9.451], [3.863, 6.156, 10.824], [6.88, 6.446, 4.902], [8.76, 1.646, 8.169], [5.939, 7.736, 6.831], [4.352, 2.936, 2.299], [2.917, 10.408, 8.632], [10.002, 3.225, 0.742], [7.233, 7.302, 2.183], [0.845, 7.278, 6.974], [10.052, 9.274, 6.288], [5.555, 5.33, 1.802], [2.218, 1.763, 9.466], [4.454, 7.988, 2.217], [7.454, 5.917, 10.913], [6.924, 1.429, 10.312], [4.755, 3.423, 10.442], [8.671, 7.024, 7.984], [7.63, 10.755, 6.168], [10.695, 2.666, 9.343], [2.418, 5.396, 2.243], [2.13, 3.243, 7.531], [0.432, 4.92, 7.986], [0.686, 5.703, 10.5], [4.65, 10.083, 6.385], [8.652, 4.381, 9.083], [10.643, 3.481, 3.294], [5.236, 4.071, 5.045], [5.268, 9.768, 3.816], [4.073, 1.499, 7.463], [1.308, 6.357, 4.581], [9.601, 6.819, 5.129], [8.442, 4.221, 6.022], [7.509, 3.214, 0.995], [9.221, 0.673, 0.002], [9.519, 5.788, 2.392], [1.012, 10.717, 0.41], [8.849, 10.003, 8.846], [2.032, 8.866, 4.239], [3.105, 10.813, 2.807], [10.471, 8.781, 3.29], [0.441, 8.441, 9.609], [3.586, 9.292, 0.082], [2.653, 1.292, 5.07], [5.566, 1.366, 4.877], [9.22, 9.014, 0.37], [6.388, 2.543, 7.121], [2.012, 3.614, 0.401], [5.97, 5.063, 7.81], [6.087, 10.498, 8.754], [4.371, 0.726, 0.387], [7.766, 4.173, 3.574], [0.004, 1.501, 6.377], [8.535, 10.701, 2.538], [2.9, 7.835, 8.624], [0.244, 0.938, 3.288]]}}, "run_times": ["melt and quench on the learned potential PET-MAD-S 1.6 (with VASP's single points, to correct its pressure), 6 runs (98 to 103 atoms): 10,493 to 18,456 s each on 4 vCPUs (AMD EPYC).", "r²SCAN+rVV10 relaxation in VASP, 6 runs (98 to 103 atoms): 1,356 to 7,439 s each on 16 vCPUs (AMD EPYC, Intel Xeon).", "r²SCAN response to a field in VASP, 4 runs (98 to 103 atoms): 3,000 to 4,739 s each on 16 vCPUs (AMD EPYC).", "r²SCAN+rVV10 force constants in VASP, 4 runs (98 to 103 atoms): 895 to 1,700 s each on 16 vCPUs (AMD EPYC, Intel Xeon).", "r²SCAN+rVV10 elastic constants in VASP, 6 runs (98 to 103 atoms): 1,211 to 3,251 s each on 16 vCPUs (AMD EPYC, Intel Xeon).", "HSE06 levels in VASP, 4 runs (98 to 103 atoms): 360 to 613 s each on 16 vCPUs (AMD EPYC, Intel Xeon).", "r²SCAN optical spectrum in VASP, 4 runs (98 to 103 atoms): 762 to 1,132 s each on 16 vCPUs (AMD EPYC, Intel Xeon)."]}